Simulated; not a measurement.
{"material": "amorphous Al₀.₅Hf₀.₅O₁.₂₇N₀.₃₂ on Si", "family": "amorphous insulators on silicon, germanium and other cubic channels", "design": {"channel": "Si", "host": "Hf", "guest": "Al", "share": 0.5, "nitrogen": 0.2}, "what": "one cell of amorphous Al₀.₅Hf₀.₅O₁.₂₇N₀.₃₂", "formula": "Al22Hf22N14O56", "method": "Quenched from the melt with the learned potential PET-MAD, which also gave the vibrations, and relaxed with its cell in r²SCAN (our DFT code). The gap with vibrations is from one snapshot, so its difference from the gap at rest is noisy. A gap is at Γ. It passes over one filled level for every 20 anions, and up to as many empty ones that are spread over fewer than ten atoms. The optical permittivity is from r²SCAN in VASP.", "check_against_measurements": {"summary": "This method failed its check, against internal photoemission from one group on 12 channels and photoemission from seven groups on silicon. Between channels, a change in the insulator's conduction edge over the channel's valence edge was 0.68 eV off (root mean square), where 0.5 was allowed and predicting no change gives 0.70. A change of insulator was 0.69 eV off for electrons, against 0.64, and 0.87 for holes, against 0.92. Without silica, both were about twice as far off as predicting no change. Against internal photoemission, the conduction edges of insulators other than silica lay 0.5 eV too low on silicon, on average, and 0.5 eV too high on germanium. Barriers for holes were 0.7 eV too high on average, and Al₂O₃'s and HfO₂'s on silicon 0.9 to 2.3 eV too high. Nine of the alloy channels weren't compared, SiGe among them. The channel's gap, which the barrier for electrons subtracts, is unchecked, as are the density, the permittivity and the bonds.", "properties": {}}, "caveats": ["By our own rule, a cell is partly crystallised if its cations' strongest Bragg peak is over half a perfect crystal's. Glassy ones have 0.15 to 0.4 of it, and some lie between.", "The hybrid's gaps of these glasses can miss those of real films by about 2 eV either way. Silica's is 9.9 eV against a measured 8.9 (Afanas'ev and Stesmans, 2000)."], "quench_ps": 13.8, "partly_crystallised": false, "density_g_cm3": 6.747, "optical_permittivity_zz": 3.959, "gap_ev": {"r2scan": 4.171, "hse06": 5.124, "dielectric_dependent_pbe0": 5.893, "dielectric_dependent_pbe0_with_vibrations": 5.713}, "cations": {"Al": {"anions_around": 4.318, "median_bond_angstrom": 1.821}, "Hf": {"anions_around": 6.227, "median_bond_angstrom": 2.151}}, "largest_force_left_ev_angstrom": 0.021, "structure_from_learned_potential": {"lattice_angstrom": [[11.149, 0.0, 0.0], [0.0, 11.149, 0.0], [0.0, 0.0, 11.149]], "sites_fractional": [["O", 0.9947, 0.4453, 0.3795], ["O", 0.4706, 0.9777, 0.172], ["O", 0.0531, 0.2726, 0.7922], ["O", 0.6019, 0.0342, 0.9441], ["Al", 0.625, 0.1742, 0.6303], ["Al", 0.7951, 0.1912, 0.438], ["Al", 0.8461, 0.4658, 0.3152], ["Hf", 0.6456, 0.6399, 0.333], ["O", 0.92, 0.4315, 0.1699], ["O", 0.5923, 0.6898, 0.8519], ["N", 0.4567, 0.9602, 0.4461], ["Hf", 0.5125, 0.3771, 0.8527], ["Hf", 0.8866, 0.7074, 0.5747], ["N", 0.6429, 0.8335, 0.3233], ["O", 0.9856, 0.8182, 0.4555], ["Hf", 0.0932, 0.9193, 0.0251], ["Al", 0.4817, 0.8788, 0.3039], ["O", 0.6724, 0.4018, 0.5161], ["O", 0.4538, 0.4213, 0.1324], ["Al", 0.9716, 0.178, 0.8911], ["O", 0.827, 0.6552, 0.9295], ["Al", 0.9899, 0.2413, 0.6389], ["O", 0.0587, 0.0545, 0.1511], ["Al", 0.9001, 0.5584, 0.8241], ["O", 0.93, 0.8626, 0.0043], ["O", 0.1101, 0.019, 0.3905], ["Al", 0.6134, 0.4414, 0.1208], ["O", 0.9553, 0.4047, 0.6263], ["O", 0.2736, 0.5624, 0.188], ["O", 0.7988, 0.308, 0.3318], ["O", 0.4746, 0.2204, 0.9621], ["N", 0.3543, 0.4967, 0.9031], ["O", 0.0634, 0.5636, 0.8266], ["Al", 0.7232, 0.039, 0.8328], ["O", 0.0698, 0.6479, 0.2532], ["N", 0.9635, 0.7933, 0.7345], ["N", 0.2025, 0.8745, 0.6179], ["O", 0.4044, 0.9388, 0.8134], ["O", 0.8918, 0.1114, 0.3346], ["Hf", 0.3265, 0.1236, 0.889], ["Hf", 0.123, 0.7017, 0.7241], ["Hf", 0.7708, 0.3993, 0.6566], ["O", 0.4938, 0.5077, 0.3548], ["Hf", 0.747, 0.8905, 0.1794], ["O", 0.7381, 0.8817, 0.8379], ["O", 0.6662, 0.0353, 0.686], ["O", 0.3924, 0.77, 0.231], ["O", 0.6721, 0.7988, 0.0471], ["Hf", 0.6176, 0.6739, 0.6718], ["O", 0.6385, 0.2909, 0.7407], ["Hf", 0.1062, 0.4627, 0.2345], ["Al", 0.3557, 0.542, 0.7361], ["Hf", 0.3662, 0.9628, 0.6243], ["O", 0.4649, 0.22, 0.2553], ["N", 0.7242, 0.0653, 0.1592], ["O", 0.4244, 0.3335, 0.4807], ["O", 0.8267, 0.143, 0.8663], ["Hf", 0.3747, 0.3938, 0.2953], ["Al", 0.6731, 0.6364, 0.9806], ["O", 0.4633, 0.1485, 0.62], ["Hf", 0.2985, 0.2562, 0.6205], ["Al", 0.9541, 0.4047, 0.0206], ["O", 0.2951, 0.1417, 0.4654], ["Al", 0.3505, 0.8792, 0.1075], ["O", 0.9684, 0.2403, 0.0452], ["N", 0.5072, 0.5039, 0.6861], ["O", 0.2098, 0.2344, 0.9782], ["Hf", 0.5618, 0.8609, 0.9119], ["O", 0.7369, 0.7995, 0.5813], ["N", 0.6514, 0.1195, 0.4683], ["O", 0.5865, 0.6283, 0.5008], ["Hf", 0.0974, 0.9828, 0.7279], ["Al", 0.2281, 0.7132, 0.2525], ["O", 0.5756, 0.6113, 0.1124], ["O", 0.3502, 0.2896, 0.7944], ["Al", 0.1601, 0.1756, 0.3923], ["O", 0.9938, 0.0825, 0.6397], ["N", 0.2324, 0.4447, 0.6721], ["O", 0.6721, 0.2885, 0.1125], ["O", 0.7072, 0.4954, 0.2372], ["Al", 0.9924, 0.0015, 0.2889], ["Al", 0.8686, 0.8033, 0.8732], ["Hf", 0.1051, 0.46, 0.5289], ["Al", 0.5269, 0.4679, 0.515], ["Al", 0.1373, 0.8731, 0.4671], ["Al", 0.9538, 0.7275, 0.3247], ["O", 0.1173, 0.2624, 0.5295], ["O", 0.107, 0.4405, 0.0337], ["N", 0.4076, 0.7743, 0.9897], ["Hf", 0.5581, 0.1358, 0.1039], ["Al", 0.3197, 0.808, 0.8588], ["O", 0.3112, 0.6932, 0.7496], ["N", 0.7929, 0.5832, 0.6907], ["Hf", 0.6301, 0.9302, 0.5216], ["N", 0.2506, 0.0938, 0.7184], ["N", 0.8297, 0.6319, 0.3811], ["O", 0.5183, 0.8379, 0.6419], ["O", 0.063, 0.0494, 0.8981], ["O", 0.2254, 0.4627, 0.3874], ["Al", 0.1258, 0.1999, 0.1114], ["Hf", 0.1906, 0.3978, 0.8673], ["O", 0.6299, 0.471, 0.9567], ["O", 0.1971, 0.8212, 0.1352], ["O", 0.2825, 0.0034, 0.0207], ["Hf", 0.8237, 0.2146, 0.1787], ["O", 0.2238, 0.7782, 0.3893], ["O", 0.8301, 0.231, 0.5871], ["Hf", 0.3998, 0.5914, 0.0593], ["Hf", 0.4735, 0.1472, 0.4194], ["O", 0.0606, 0.6288, 0.5721], ["O", 0.1651, 0.8344, 0.8694], ["O", 0.8736, 0.419, 0.8902], ["O", 0.918, 0.8663, 0.2439], ["N", 0.169, 0.2711, 0.2517]]}, "structure_after_r2scan": {"lattice_angstrom": [[11.282, -0.263, 0.184], [-0.263, 11.143, -0.059], [0.184, -0.059, 10.997]], "sites_fractional": [["O", 0.9932, 0.445, 0.3866], ["O", 0.4629, 0.9806, 0.1838], ["O", 0.0561, 0.2732, 0.7984], ["O", 0.5962, 0.0285, 0.939], ["Al", 0.6155, 0.1734, 0.6345], ["Al", 0.7944, 0.1869, 0.4361], ["Al", 0.845, 0.465, 0.3174], ["Hf", 0.6486, 0.6373, 0.3277], ["O", 0.9265, 0.4261, 0.1754], ["O", 0.5946, 0.6798, 0.8525], ["N", 0.4624, 0.9473, 0.4559], ["Hf", 0.509, 0.3838, 0.8545], ["Hf", 0.891, 0.7103, 0.5754], ["N", 0.6433, 0.8279, 0.3114], ["O", 0.9907, 0.8146, 0.4506], ["Hf", 0.0914, 0.9156, 0.0297], ["Al", 0.4838, 0.8689, 0.3028], ["O", 0.6749, 0.41, 0.5143], ["O", 0.4515, 0.4225, 0.1294], ["Al", 0.9754, 0.1736, 0.897], ["O", 0.8242, 0.6596, 0.9306], ["Al", 0.9905, 0.2418, 0.6442], ["O", 0.0654, 0.053, 0.1531], ["Al", 0.8955, 0.5555, 0.8319], ["O", 0.9216, 0.868, 0.0112], ["O", 0.103, 0.0212, 0.3917], ["Al", 0.6127, 0.4397, 0.1214], ["O", 0.9613, 0.4027, 0.6373], ["O", 0.2696, 0.5659, 0.1829], ["O", 0.792, 0.3059, 0.3328], ["O", 0.4757, 0.2186, 0.9563], ["N", 0.3581, 0.5026, 0.9061], ["O", 0.0541, 0.5735, 0.8334], ["Al", 0.7254, 0.0435, 0.8352], ["O", 0.0712, 0.6476, 0.2544], ["N", 0.9668, 0.8011, 0.735], ["N", 0.192, 0.8777, 0.6144], ["O", 0.3937, 0.9461, 0.8007], ["O", 0.8876, 0.112, 0.3275], ["Hf", 0.3268, 0.1233, 0.8859], ["Hf", 0.1216, 0.7024, 0.7264], ["Hf", 0.7749, 0.3956, 0.6501], ["O", 0.5, 0.499, 0.3499], ["Hf", 0.7513, 0.8912, 0.1634], ["O", 0.7477, 0.8889, 0.829], ["O", 0.656, 0.0386, 0.6936], ["O", 0.3936, 0.7624, 0.2168], ["O", 0.6683, 0.8065, 0.0327], ["Hf", 0.6265, 0.6599, 0.6719], ["O", 0.6377, 0.2952, 0.7392], ["Hf", 0.1086, 0.4624, 0.2399], ["Al", 0.3567, 0.5475, 0.7376], ["Hf", 0.3464, 0.9758, 0.621], ["O", 0.4649, 0.2184, 0.2572], ["N", 0.7178, 0.0652, 0.1536], ["O", 0.4217, 0.3295, 0.4792], ["O", 0.8297, 0.1483, 0.871], ["Hf", 0.3742, 0.3835, 0.2931], ["Al", 0.6717, 0.6446, 0.9843], ["O", 0.459, 0.1533, 0.6193], ["Hf", 0.2974, 0.2611, 0.6209], ["Al", 0.961, 0.403, 0.0229], ["O", 0.2956, 0.1274, 0.4686], ["Al", 0.353, 0.8827, 0.1032], ["O", 0.9731, 0.2371, 0.0511], ["N", 0.5044, 0.5006, 0.6844], ["O", 0.2122, 0.2322, 0.9794], ["Hf", 0.5592, 0.8583, 0.874], ["O", 0.7449, 0.7983, 0.5711], ["N", 0.6491, 0.1159, 0.4725], ["O", 0.5805, 0.6314, 0.4986], ["Hf", 0.0823, 0.9786, 0.7282], ["Al", 0.2271, 0.7143, 0.2477], ["O", 0.58, 0.6163, 0.1242], ["O", 0.3497, 0.2928, 0.7945], ["Al", 0.1659, 0.1727, 0.3958], ["O", 0.9857, 0.0832, 0.6476], ["N", 0.2333, 0.4454, 0.6755], ["O", 0.6674, 0.2866, 0.11], ["O", 0.7146, 0.4936, 0.2295], ["Al", 0.9879, 0.0038, 0.2899], ["Al", 0.8658, 0.8081, 0.8747], ["Hf", 0.1073, 0.4613, 0.5329], ["Al", 0.5276, 0.4658, 0.5109], ["Al", 0.1373, 0.8764, 0.4603], ["Al", 0.952, 0.7269, 0.3186], ["O", 0.1221, 0.2616, 0.5318], ["O", 0.1128, 0.4381, 0.0359], ["N", 0.4108, 0.7812, 0.9782], ["Hf", 0.5561, 0.131, 0.0978], ["Al", 0.3145, 0.8125, 0.8573], ["O", 0.3061, 0.696, 0.7461], ["N", 0.7978, 0.5795, 0.6924], ["Hf", 0.6292, 0.9245, 0.534], ["N", 0.2417, 0.0986, 0.7176], ["N", 0.8302, 0.6283, 0.3805], ["O", 0.5435, 0.8255, 0.6773], ["O", 0.0601, 0.0455, 0.9025], ["O", 0.2282, 0.4658, 0.3883], ["Al", 0.1284, 0.2001, 0.1155], ["Hf", 0.1987, 0.3935, 0.8727], ["O", 0.6276, 0.4755, 0.9589], ["O", 0.1989, 0.8207, 0.1308], ["O", 0.2857, 0.0042, 0.0201], ["Hf", 0.8158, 0.2189, 0.1745], ["O", 0.232, 0.7928, 0.3804], ["O", 0.836, 0.2316, 0.5819], ["Hf", 0.4068, 0.6026, 0.0663], ["Hf", 0.4763, 0.1374, 0.4183], ["O", 0.0603, 0.6286, 0.5735], ["O", 0.1625, 0.8355, 0.8715], ["O", 0.8712, 0.4186, 0.9039], ["O", 0.9172, 0.8657, 0.2438], ["N", 0.1786, 0.2716, 0.2558]]}, "run_times": ["r²SCAN and HSE06 on the channel's crystal in our DFT code (8 atoms): 26 s on 16 vCPUs (Intel Xeon).", "melt, quench and vibrations of the glass with PET-MAD, 6 runs (114 atoms): 3,104 to 4,281 s each on 4 vCPUs (AMD EPYC).", "r²SCAN relaxation of the glass in our DFT code, 6 runs (114 atoms): 205 to 747 s each on 16 vCPUs (Intel Xeon).", "levels of the glass in our DFT code, once with HSE06 and twice with dielectric-dependent PBE0, 6 runs (114 atoms): 409 to 640 s each on 16 vCPUs (AMD EPYC).", "melt and quench of the insulator on the channel with PET-MAD, 10 runs (227 atoms): 596 to 2,962 s each on 16 vCPUs (AMD EPYC, Intel Xeon).", "r²SCAN relaxation of the stack in our DFT code, 10 runs (227 atoms): 126 to 429 s each on 16 vCPUs (AMD EPYC, Intel Xeon)."]}